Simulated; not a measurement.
{"property": "capture of carriers at a defect's level", "host": "rutile SnO₂", "formula": "SnO2", "space_group": "P4_2/mnm", "defect": "Ir on a site of Sn", "symbol": "Ir_Sn", "level": "(+2/+1)", "series": ["Capture at the levels of Ir_Sn in rutile SnO₂", "Capture at the (+2/+1) level of Ir_Sn in rutile SnO₂, alone and with a neighbouring defect", "Capture at the (+2/+1) level of defects on a site of Sn in rutile SnO₂", "Capture at the (+2/+1) level of Ir on a cation's site, in several hosts"], "method": "Every value is calculated by DFT, and not measured, in our plane-wave PAW DFT code. Each is under its method's name: the screened hybrid HSE06; DD-r²SCAN, which is r²SCAN with a share of 1/ε∞ = 0.243 of unscreened exact exchange; the middle-range hybrid HISS; or plain r²SCAN, whose gap is too narrow. The cell has 120 sites, on r²SCAN's lattice, with one mean-value k-point and smooth cutoffs centred on 510 eV (HSE06 and HISS) and 570 eV (DD-r²SCAN and r²SCAN). Each charge's start came from a search of many sites, shapes and spins in r²SCAN and HSE06. HSE06 relaxed those starts. To find two states that a downhill path joins, one charge's structure is then given the other charge and relaxed. Each method relaxed both states at those spins, and followed each along the line through the minima, with closed shells kept unpolarised. Lower electronic states were searched for at both minima's structures, and not at the other points. The points take a looser SCF tolerance than the default, which moved a test's energy by under 0.2 meV. Where the carrier leaves its orbital on the defect, the difference of the two curves is extended as a straight line. Levels have Kumagai and Oba's correction (Phys. Rev. B 89, 195205), and count from that method's own band edges. The ions beyond the cell are added, as a second vibration that a point charge displaces, to the relaxation energies, Huang–Rhys factors, light, barriers and cross-sections. Cross-sections follow Alkauskas, Yan and Van de Walle (Phys. Rev. B 90, 075202), on each method's anharmonic curves. All take HSE06's electron–phonon coupling with the bands within 26 meV of the edge, uncorrected for the cell's charge, and a point charge's Sommerfeld factor at HSE06's harmonic mean mass. That analysis is by our own code. There is no spin–orbit coupling, dispersion term, vibrational entropy or narrowing of the gap by vibrations.", "lab_check": {"result": "This kind missed most of the marks that were set before it was compared with measurements. Only its levels passed. The figures are HSE06's, mostly for Si, Ge and GaN, and no gate oxide or silicon nitride was checked.", "levels": "Passed in HSE06 and DD-r²SCAN, and missed in the other two. 55 of 57 were found, and missed by 0.13 eV on average (10% of the gap), and by up to 0.67. DD-r²SCAN's missed by 0.13, HISS's by 0.18 and r²SCAN's by 0.28. Differences within a host missed by 0.14 eV, which is 90% of their mean size, though those over 0.2 eV had the right sign in 93% of pairs. The only three in oxides (Ga₂O₃ and ZnO) were all about 0.4 eV too shallow (34 to 71% of their depth). HSE06's gaps of GaN and AlN are 8% too narrow, and the other hybrids' 5 to 16% too wide. Oxides' gaps may be further off.", "relaxation_energies": "Missed. 20 were too large by 0.17 eV on average (53% of the measured mean), as an offset and not a factor, and the other hybrids' were larger still. In GaN about 0.07 eV of that comes from how the measured ones are defined. Changes within a host were good to 28%, and those over 0.1 eV had the right sign in 96% of pairs. Ten phonon energies were 37% too low, largely as they leave out the ions beyond the cell.", "light": "Missed. All 16 energies were too low, by 0.45 eV on average (17%; DD-r²SCAN's missed by 12% and HISS's by 11%) and by up to 1.3 in ZnO, though changes over 0.2 eV within a host all had the right sign. Ten widths in GaN were within 11% on average, but their order was unreliable.", "cross_sections": "Missed badly. 30 of 44 got a value. The 16 that release under three times their relaxation energy were off by a median factor of 10, and by up to 10⁵. The other 14 were off by a median factor of about 6,000, and by up to 10¹⁰ or more, nearly all too low, as were all 7 at attractive centres.", "barriers": "Missed. The cross-sections' own had a value for only 11, which missed by 0.02 eV on average, or as much as their size. Of the 16 classical barriers on the curves, 8 were under 0.1 eV, and the rest were 0.12 to 2.3 eV. So a high barrier or a small cross-section here doesn't show that the real capture is slow."}, "known_error": "A random sample, of 69 levels of 25 defects, was repeated in HSE06 in a cell about twice as large, at one k-point. In gaps over 2 eV the levels moved by 0.3% of the gap on average, the relaxation energies by 1.5% of their mean and the barriers by 5% of theirs. In narrower gaps those were 1.3%, 7% and 27%, the last mostly in a few cases. Cross-sections typically moved under twofold, but at worst by over 10⁵ (in Ge). By the later, fuller set of those repeats, about one in nine distances between the minima, and one in seven Huang–Rhys factors, moved by 10% or more. Searching 26 crossings in all coordinates changed their barriers by about 20% of their mean, and lowered 5 by over 0.1 eV. In a small cell, VASP's HSE06 repeated 172 sums of the two relaxation energies to 0.3% of their mean in the wider gaps, and to 0.5% in the narrower. In one more it ended in another electronic state, and was 55% higher. A barrier that rests on an extended curve is rough. Searching 47 defects again, with three times the random moves, found a state that was over 0.1 eV lower at 5 of their 154 stable charges (3%), all in oxides.", "definitions": "Q is the mass-weighted distance along the straight line from the higher charge's minimum (x = 0) to the lower's (x = 1). A charge's relaxation energy is its energy at the other's structure above its own minimum. Its phonon energy is from the cell's curvature along Q about that minimum, and its Huang–Rhys factor counts the phonons in its relaxation. A barrier on the curves is the least classical energy at which the two states meet, with the carrier at its band's edge. Tunnelling or a crossing off the line can make a real activation energy far lower, and a repulsive centre's field adds to it. Marcus's is (released − λ)²/4λ, for the mean relaxation energy λ, where the two are within twofold. A capture is inverted if it releases more than the final charge's relaxation energy. Light's energies are vertical ones, between the level and that band's edge. They're given where they lie in the gap and both charges keep the carrier on the defect, and don't show that it glows. A width is at half height, for a Gaussian. It takes one vibration along the line for all those in the cell, and so is narrower than they would give wherever soft and stiff ones both take part. A cross-section is for direct capture by many phonons alone, into one final structure, and is the coefficient over √(3kT/m), with the density-of-states mass. It leaves out capture through excited or hydrogen-like states, other vibrations, Auger capture and light, so a real one can be far larger. The carrier is taken to be in its band, though many oxides trap holes by themselves. A host's atom between the sites, with an empty site beside it, has sometimes just swung aside by about 1 Å, with its bonds whole. A small v is a vacancy.", "notes_with_values_in_HSE06_unless_they_name_another_method": ["Some of these results are doubtful; see the notes after them."], "band_gap_eV": {"HSE06": 2.86, "DD-r²SCAN": 3.99, "HISS": 4.05, "r²SCAN": 1.78}, "level_above_valence_band_eV": {"HSE06": 0.29, "DD-r²SCAN": 0.58, "HISS": 0.48, "r²SCAN": -0.19}, "distance_between_the_minima_u½Å": {"HSE06": 1.46, "DD-r²SCAN": 1.48, "HISS": 1.64, "r²SCAN": 1.27}, "longest_move_of_an_atom_Å": {"HSE06": 0.07, "DD-r²SCAN": 0.08, "HISS": 0.09, "r²SCAN": 0.06}, "part_of_each_relaxation_energy_from_ions_beyond_the_cell_eV": 0.28, "states": [{"charge": 2, "net_spin_μB": 1, "structure_in_HSE06": "One Ir lies on a 6-fold site of Sn, with 6 O at 1.87 to 1.95 Å.", "relaxation_is_a_rough_one_from_an_extended_curve_in": "r²SCAN", "relaxation_energy_eV": {"HSE06": 0.69, "DD-r²SCAN": 0.71, "HISS": 0.79, "r²SCAN": 0.55}, "phonon_energy_meV": {"HSE06": 40, "DD-r²SCAN": 40, "HISS": 40, "r²SCAN": 39}, "Huang_Rhys_factor": {"HSE06": 14.0, "DD-r²SCAN": 14.0, "HISS": 16.0, "r²SCAN": 10.0}}, {"charge": 1, "net_spin_μB": 2, "structure_in_HSE06": "One Ir lies on a 6-fold site of Sn, with 6 O at 1.94 to 1.97 Å.", "relaxation_energy_eV": {"HSE06": 0.74, "DD-r²SCAN": 0.78, "HISS": 0.89, "r²SCAN": 0.62}, "phonon_energy_meV": {"HSE06": 43, "DD-r²SCAN": 44, "HISS": 44, "r²SCAN": 42}, "Huang_Rhys_factor": {"HSE06": 14.0, "DD-r²SCAN": 15.0, "HISS": 17.0, "r²SCAN": 12.0}}], "electron_capture": {"reaction": "Ir_Sn(+2) + e⁻ → Ir_Sn(+1)", "centre": "attractive", "energy_released_eV": {"HSE06": 2.57, "DD-r²SCAN": 3.4, "HISS": 3.57, "r²SCAN": 1.97}, "Marcus's_barrier_eV": {"HSE06": 1.21, "DD-r²SCAN": 2.38, "HISS": 2.22, "r²SCAN": 0.82}, "emitted_light_eV": {"HSE06": 1.83, "DD-r²SCAN": 2.63, "HISS": 2.68, "r²SCAN": 1.35}, "its_width_at_0_K_eV": {"HSE06": 0.49, "DD-r²SCAN": 0.5, "HISS": 0.53, "r²SCAN": 0.45}, "doubts_on_the_cross_section": "In HSE06 the capture releases over three times its relaxation energy, where one vibration gives far too little, and other routes usually take over. The coupling along the line is very weak, as it is where symmetry forbids it, so other vibrations, or a band just past the edge, may carry the capture. An attractive centre often captures much faster through its hydrogen-like states.", "direct_multiphonon_cross_section_at_300_K_cm²": {"HSE06": "under 1e-24", "DD-r²SCAN": "under 1e-24", "HISS": "under 1e-24", "r²SCAN": 3.3e-22}, "in_HSE06": {"coupling_eV_per_u½Å": 0.0018, "coupling_taken_at": "Ir_Sn(+1)", "Sommerfeld_factor_at_300_K": 14.0}}, "hole_capture": {"reaction": "Ir_Sn(+1) + h⁺ → Ir_Sn(+2)", "centre": "repulsive", "energy_released_eV": {"HSE06": 0.29, "DD-r²SCAN": 0.58, "HISS": 0.48, "r²SCAN": -0.19}, "barrier_on_the_curves_eV": {"HSE06": 0.06, "DD-r²SCAN": 0.01, "HISS": 0.03}, "Marcus's_barrier_eV": {"HSE06": 0.06, "DD-r²SCAN": 0.01, "HISS": 0.04, "r²SCAN": 0.26}, "absorbed_light_that_frees_the_carrier_eV": {"HSE06": 1.03, "DD-r²SCAN": 1.36, "HISS": 1.37, "r²SCAN": 0.43}, "doubts_on_the_cross_section": "With the coupling at Ir_Sn(+1) instead, HSE06 gives 1.5e-19 cm².", "direct_multiphonon_cross_section_at_300_K_cm²": {"HSE06": 1.3e-20, "DD-r²SCAN": 9.9e-20, "HISS": 4.3e-20, "r²SCAN": 1.3e-24}, "its_range_among_the_hybrids_in_decades": 0.9, "in_HSE06": {"coupling_eV_per_u½Å": 0.0058, "coupling_taken_at": "Ir_Sn(+2)", "Sommerfeld_factor_at_300_K": 0.00067, "coefficient_at_300_K_cm³_per_s": 1.3e-13, "cross_section_cm²": {"150 K": 1e-21, "450 K": 4.5e-20}, "its_activation_energy_near_300_K_eV": 0.09}}, "agreement_between_methods": {"the_level_lies": {"in the gap's lower half": "HSE06, DD-r²SCAN and HISS", "outside the gap": "r²SCAN"}, "the_lower_barrier_on_the_curves_is": {"the hole's": "HSE06, DD-r²SCAN, HISS and r²SCAN"}, "the_electron's_capture_is": {"inverted": "HSE06, DD-r²SCAN, HISS and r²SCAN"}, "the_hole's_capture_is": {"not inverted": "HSE06, DD-r²SCAN, HISS and r²SCAN"}, "range_of_λ_among_the_hybrids_as_percent_of_its_mean": 16}, "atoms_in_HSE06": {"orbital_that_takes_the_carrier": "By Löwdin's projections at x = 0.5 and one k-point, which can make like atoms differ, it has 41% on Ir1 (mostly d), 20% on O1 (mostly p) and 20% on O2 (mostly p), and 1% on the half of the atoms that is furthest from the defect.", "bonds_and_near_distances_that_change_most_Å_from_+2_to_+1": ["Sn3–O2 2.242 → 2.147", "Sn4–O1 2.242 → 2.147", "Sn1–O2 2.242 → 2.147", "Sn2–O1 2.242 → 2.147", "O2–Ir1 1.869 → 1.943", "O1–Ir1 1.869 → 1.943"], "columns": "atom | place at x = 0, in Å from the defect's middle | move to x = 1, in Å | moments at x = 0 and 1, in μB | Bader charges likewise", "nearest_atoms": ["Ir1 | 0.00 0.00 0.00 | 0.00 0.00 0.00 | 0.56 1.21 | 2.37 2.20", "O1 | -1.32 -1.32 0.00 | -0.05 -0.05 0.00 | -0.03 0.14 | -1.03 -1.15", "O2 | 1.32 1.32 0.00 | 0.05 0.05 0.00 | -0.03 0.14 | -1.03 -1.15", "O3 | 0.88 -0.88 -1.51 | 0.00 -0.01 -0.02 | 0.10 0.10 | -1.10 -1.15", "O4 | -0.88 0.88 1.51 | -0.01 0.01 0.02 | 0.10 0.10 | -1.10 -1.15", "O5 | -0.88 0.88 -1.51 | -0.01 0.01 -0.02 | 0.10 0.10 | -1.10 -1.15", "O6 | 0.88 -0.88 1.51 | 0.01 -0.01 0.02 | 0.10 0.10 | -1.10 -1.15", "Sn1 | 2.40 2.40 -1.64 | -0.02 -0.03 0.03 | 0.00 0.01 | 2.63 2.63", "Sn2 | -2.40 -2.40 -1.64 | 0.02 0.03 0.03 | 0.00 0.01 | 2.63 2.63", "Sn3 | 2.40 2.40 1.64 | -0.03 -0.03 -0.03 | 0.00 0.01 | 2.63 2.63", "Sn4 | -2.40 -2.40 1.64 | 0.02 0.03 -0.03 | 0.00 0.01 | 2.63 2.63"]}, "curves_in_HSE06": {"columns": "x | Q in u½Å | the cell's energy in eV above its own minimum, of Ir_Sn(+2) | of Ir_Sn(+1). Brackets mark a point that the curve leaves out, as one charge's electrons are changing their state there or before it, and a dash one that wasn't obtained.", "points": ["-2.44 | -3.58 | 2.619 | (5.388)", "-1.82 | -2.66 | 1.412 | 3.694", "-1.20 | -1.76 | 0.606 | 2.243", "-0.59 | -0.86 | 0.142 | 1.159", "0.00 | 0.00 | 0.000 | 0.462", "0.25 | 0.37 | 0.025 | 0.261", "0.50 | 0.73 | 0.101 | 0.116", "0.75 | 1.10 | 0.228 | 0.029", "1.00 | 1.46 | 0.405 | 0.000", "1.55 | 2.27 | 0.970 | 0.143", "2.12 | 3.10 | (1.283) | 0.607", "2.69 | 3.94 | – | 1.410", "3.27 | 4.79 | – | 2.613"]}, "host_crystal": {"primitive_cell_Å": ["0.0000 0.0000 3.2007", "4.7596 0.0000 0.0000", "0.0000 4.7596 0.0000"], "supercell_matrix": [[-2, 2, -1], [2, -1, -2], [-2, -2, 1]], "nearest_image_Å": 12.4, "means_over_directions_in_r²SCAN": {"optical_permittivity": 4.12, "static_permittivity": 11.2, "mean_longitudinal_optical_phonon_meV": 79}, "masses_of_one_band_and_valley_in_HSE06": {"electron": {"density_of_states": 0.23, "harmonic_mean": 0.23}, "hole": {"density_of_states": 1.4, "harmonic_mean": 1.4}}}, "notes_on_the_results": {"notes_with_values_in_HSE06_unless_they_name_another_method": ["In r²SCAN the level lies outside the gap, so one of the two charges would give up its carrier to a band."]}, "run_times": ["HSE06 relaxation and search for lower electronic states in our DFT code, 3 runs (120 atoms): 26 to 37 s each on one H100.", "HSE06 in our DFT code: both charges' relaxations, the points of both curves, and the searches for lower electronic states (120 atoms): 199 s on one H100.", "HSE06 relaxation of the perfect supercell, and band edges in the primitive cell, in our DFT code (120 atoms): 16 s on one H200.", "HSE06 electron–phonon couplings with the band edges in our DFT code (120 atoms): 142 s on one H100.", "DD-r²SCAN in our DFT code: both charges' relaxations, the points of both curves, and the searches for lower electronic states (120 atoms): 347 s on one H100.", "DD-r²SCAN relaxation of the perfect supercell, and band edges in the primitive cell, in our DFT code (120 atoms): 13 s on one H100.", "HISS in our DFT code: both charges' relaxations, the points of both curves, and the searches for lower electronic states (120 atoms): 257 s on one H100.", "HISS relaxation of the perfect supercell, and band edges in the primitive cell, in our DFT code (120 atoms): 22 s on one H200.", "r²SCAN in our DFT code: both charges' relaxations, the points of both curves, and the searches for lower electronic states (120 atoms): 1,003 s on 32 vCPUs (AMD EPYC 9755).", "r²SCAN relaxation of the perfect supercell, and band edges in the primitive cell, in our DFT code (120 atoms): 16 s on 32 vCPUs (AMD EPYC 9755)."]}